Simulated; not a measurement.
{"material": "amorphous SiO₂/largely crystalline HfO₂ with an oxide layer of 50% Tc and 50% Yb", "family": "dipole layers between amorphous silica and largely crystalline hafnia", "design": {"dopant": "Tc", "codopant": "Yb", "share": 50}, "added_cations_1e14_per_cm2": {"Tc": 3.63, "Yb": 3.63}, "method": "Learned potentials made this structure. NEP89 quenched the two films, and PET-MAD relaxed them, and then, with every mass set to 25 u, melted the middle of the stack at 5000 K, held it at 3200 K for 4.5 ps, cooled it to 1400 K in 9 ps and then to 100 K, and relaxed it. r²SCAN in VASP at 420 eV (PAW, Γ point, dipole correction) then relaxed it for up to 12 steps, towards 0.12 eV/Å. Atoms tagged 0 stayed where the potentials put them, and those tagged 2 moved as one body. A threshold shift is the vacuum step of a blank, which is the same stack with a layer of HfO₂, less this stack's. The learned potential is poor for open 4f shells, so it melted Lu in place of Yb, and only the DFT relaxation tells the two apart. There Yb is trivalent, with its 4f electrons held in the core, so their levels are left out of the gap. In trials with Tc alone, no chain of bonds joined the silica to the hafnia in 8 of 11 cells. The shift of such a cell is that of two separate faces with the oxide between them, and not of a bonded gate stack. Our DFT code has no PAW file of Eu, Gd or Yb with 4f in the core, so VASP calculated these cells. The undoped ones are our DFT code's.", "check_against_measurements": "This method missed its check: for six elements, differences between mean shifts were 0.32 V off, where 0.25 was allowed and predicting no change gives 0.44. That supports a large change's direction, and not its size. The other quantities are unchecked. No measured shift was compared for Tc. No measured shift was compared for Yb.", "limits": "There is no silicon channel, gate metal or fixed charge, and the layer was put at the interface by hand. The potentials have no explicit long-range electrostatics. PET-MAD's energies favour large dipoles more than r²SCAN's do, so it probably exaggerates differences between layers. The slab's free faces can set its gap. The melt's height is fixed by an assumed volume for each oxide, which the added thickness mostly repeats.", "note": "This is one small glass. Its step scatters from glass to glass by 0.6 to 1.2 V, depending on the layer, so only the mean of many is a prediction. A state's shares are of its weight inside VASP's PAW spheres, and another division would give other shares.", "zero_of_the_shifts": "The blank only adds HfO₂ to HfO₂, which should shift nothing, yet its vacuum step lies 0.26 ± 0.05 V from that of the stack with no layer, for an unknown cause. So the zero of these shifts is unsure by about that much, and those from the blank were mostly more negative than the measured ones.", "r2SCAN": {"vacuum_step_hafnia_less_silica_eV": -1.294, "slab_gap_eV": 1.577, "highest_filled_state_shares": {"O": 0.92, "Si": 0.01, "Hf": 0.0, "Tc": 0.01, "Yb": 0.06}, "lowest_empty_state_shares": {"O": 0.36, "Si": 0.0, "Hf": 0.02, "Tc": 0.6, "Yb": 0.02}, "threshold_shift_V": -0.324, "largest_force_left_eV_per_angstrom": 0.78, "dopants": {"Tc": {"effective_coordination_number": 4.03, "oxygen_bond_angstrom": 1.73, "share_of_its_oxygens_on_Si": 0.0, "share_of_its_oxygens_on_Hf": 0.47}, "Yb": {"effective_coordination_number": 4.94, "oxygen_bond_angstrom": 2.182, "share_of_its_oxygens_on_Si": 0.71, "share_of_its_oxygens_on_Hf": 0.33}}, "Si_O_Si_bridges": 43, "oxygens_on_one_Si": 10, "O_O_bonds": 0}, "structure_from_the_learned_potentials": {"cell_angstrom": [10.5, 10.5, 31.0], "elements": "O O O O O O Si Si O Si Si O Si Si O O O Si O O O O O Si O Si O O O O O O Si O O Si Si Si O Si O O O O Si O O O Si O O Si Si Si O Si O O O Si O Si O O O Si O O O Si O O O Hf O Hf O O Hf O O O O O Hf Hf O O O O O O Hf O Hf O O O O Hf O O O O O O Hf Hf Hf Hf O O Hf O O O Hf Hf O O O Hf O O O Hf Hf Hf O Hf O O O Hf Hf O O Hf O O O O O Hf O O O O O O Tc O Tc O O O O O Yb O Yb O O Yb O O O Yb Tc Tc O O", "tags": "0100101101011100000011111000011001011101100101010000111000100011111111112112211222121222121121121111222111121211222221222121222221211211121121111111111111111111111111111111", "positions_angstrom": [[6.141, 8.973, 7.542], [10.457, 3.851, 12.44], [9.391, 1.949, 9.302], [10.166, 5.298, 6.496], [0.863, 7.67, 10.065], [6.963, 2.756, 8.655], [8.353, 3.196, 9.406], [1.786, 7.902, 15.805], [1.742, 6.793, 5.724], [4.496, 8.504, 10.587], [8.683, 5.002, 7.102], [8.898, 0.331, 11.371], [8.85, 3.511, 12.446], [6.284, 8.821, 13.074], [5.403, 3.307, 6.697], [3.148, 7.397, 7.901], [1.824, 9.548, 8.225], [3.17, 6.574, 6.496], [3.683, 3.306, 8.675], [4.172, 9.455, 9.292], [1.105, 9.176, 14.954], [8.51, 2.115, 13.23], [7.18, 7.486, 12.747], [3.064, 4.105, 10.032], [5.437, 7.32, 10.084], [0.199, 6.823, 6.246], [8.494, 9.266, 6.818], [4.538, 7.1, 5.768], [6.724, 8.22, 5.247], [2.211, 5.465, 9.7], [2.356, 3.807, 13.645], [7.877, 6.436, 6.881], [0.592, 8.653, 8.812], [2.211, 3.151, 11.016], [10.077, 9.801, 9.296], [9.043, 0.41, 9.769], [1.953, 6.715, 10.77], [4.886, 7.842, 15.797], [7.638, 0.006, 9.057], [6.906, 5.863, 12.545], [5.891, 0.8, 16.458], [3.407, 5.007, 6.748], [8.854, 4.558, 8.676], [1.751, 6.007, 12.207], [5.357, 8.448, 6.185], [8.263, 4.968, 13.04], [4.016, 9.436, 6.527], [5.226, 9.18, 11.876], [8.147, 7.855, 6.036], [7.968, 3.675, 6.417], [6.979, 1.038, 6.709], [7.304, 10.127, 7.53], [10.161, 8.721, 14.094], [5.494, 5.718, 10.134], [7.186, 10.164, 13.249], [4.506, 4.257, 7.664], [0.11, 7.644, 7.648], [5.345, 5.358, 8.577], [5.499, 8.562, 14.491], [3.329, 9.028, 7.976], [9.567, 7.525, 5.268], [6.842, 2.643, 7.045], [8.199, 3.344, 10.995], [9.583, 7.536, 14.994], [3.175, 7.75, 11.111], [8.54, 0.499, 12.927], [4.341, 4.779, 10.849], [9.633, 10.303, 13.957], [6.867, 5.502, 10.944], [1.493, 3.076, 12.5], [7.486, 4.823, 16.713], [10.478, 8.01, 12.715], [10.292, 3.516, 25.751], [1.793, 2.042, 21.87], [10.255, 0.981, 19.445], [10.291, 10.207, 24.226], [5.041, 9.088, 23.938], [6.904, 7.645, 21.207], [4.751, 7.45, 21.725], [5.04, 6.366, 23.739], [5.042, 3.837, 23.929], [6.789, 3.517, 25.748], [2.429, 2.713, 17.933], [8.541, 9.092, 23.933], [2.974, 4.561, 19.905], [6.791, 4.955, 24.219], [10.293, 6.323, 25.691], [10.289, 1.073, 25.703], [4.596, 10.399, 21.461], [1.54, 9.087, 23.934], [10.074, 5.089, 22.14], [0.96, 5.379, 19.645], [1.54, 7.614, 25.323], [2.102, 0.105, 18.351], [5.121, 5.28, 17.486], [8.542, 3.842, 23.937], [8.265, 2.328, 15.922], [10.223, 10.195, 22.137], [10.2, 7.635, 21.142], [6.782, 7.965, 19.14], [5.048, 1.116, 23.742], [8.541, 6.369, 23.736], [3.288, 8.763, 25.753], [8.319, 2.825, 20.619], [3.065, 3.507, 21.655], [2.14, 0.257, 21.173], [6.758, 4.184, 20.223], [1.541, 2.368, 25.327], [8.593, 6.548, 21.654], [5.04, 7.616, 25.326], [6.844, 5.04, 21.99], [3.117, 1.108, 15.671], [10.293, 4.953, 24.22], [3.291, 6.32, 25.695], [1.545, 6.364, 23.737], [10.289, 8.764, 25.75], [3.291, 10.201, 24.225], [1.365, 8.959, 21.583], [6.79, 6.323, 25.694], [6.791, 8.765, 25.751], [8.542, 1.121, 23.742], [4.125, 1.921, 17.07], [1.543, 3.834, 23.933], [1.246, 7.792, 17.318], [3.292, 3.514, 25.75], [3.292, 4.953, 24.22], [8.54, 7.619, 25.321], [5.042, 2.369, 25.324], [3.293, 1.072, 25.694], [8.822, 1.093, 21.645], [1.537, 1.114, 23.744], [4.645, 6.252, 15.615], [4.793, 8.236, 19.861], [6.791, 10.207, 24.226], [0.1, 7.167, 19.065], [8.735, 7.921, 18.911], [3.763, 5.929, 21.113], [8.541, 2.369, 25.328], [3.448, 6.014, 18.271], [10.36, 2.475, 22.031], [6.795, 1.074, 25.702], [5.594, 7.969, 17.264], [3.165, 8.441, 22.284], [10.084, 3.95, 20.53], [4.806, 3.612, 16.463], [6.416, 5.927, 18.956], [3.356, 8.456, 16.099], [4.578, 0.966, 18.972], [5.834, 2.305, 20.914], [9.837, 6.039, 17.377], [9.185, 4.573, 16.812], [1.178, 1.58, 12.942], [1.086, 1.461, 18.408], [9.974, 4.373, 15.287], [0.368, 1.451, 16.821], [6.789, 10.142, 19.491], [1.848, 6.602, 14.86], [1.681, 8.283, 19.746], [0.046, 6.055, 13.61], [8.635, 5.331, 20.019], [3.295, 8.153, 18.401], [9.683, 3.498, 18.088], [5.527, 5.487, 13.208], [1.274, 0.871, 14.86], [1.309, 2.815, 19.945], [8.432, 0.054, 17.404], [7.076, 2.391, 18.404], [3.486, 5.524, 13.714], [5.627, 0.659, 20.398], [7.441, 1.37, 17.061], [7.084, 0.194, 21.967], [4.834, 3.976, 19.199]]}, "structure_after_r2SCAN": {"cell_angstrom": [10.5, 10.5, 31.0], "elements": "O O O O O O Si Si O Si Si O Si Si O O O Si O O O O O Si O Si O O O O O O Si O O Si Si Si O Si O O O O Si O O O Si O O Si Si Si O Si O O O Si O Si O O O Si O O O Si O O O Hf O Hf O O Hf O O O O O Hf Hf O O O O O O Hf O Hf O O O O Hf O O O O O O Hf Hf Hf Hf O O Hf O O O Hf Hf O O O Hf O O O Hf Hf Hf O Hf O O O Hf Hf O O Hf O O O O O Hf O O O O O O Tc O Tc O O O O O Yb O Yb O O Yb O O O Yb Tc Tc O O", "tags": "0100101101011100000011111000011001011101100101010000111000100011111111112112211222121222121121121111222111121211222221222121222221211211121121111111111111111111111111111111", "positions_angstrom": [[6.141, 8.973, 7.542], [10.382, 3.997, 12.401], [9.391, 1.949, 9.302], [10.166, 5.298, 6.496], [0.876, 7.672, 10.055], [6.963, 2.756, 8.655], [8.352, 3.196, 9.404], [1.676, 8.058, 15.705], [1.742, 6.793, 5.724], [4.468, 8.507, 10.578], [8.683, 5.002, 7.102], [8.918, 0.387, 11.361], [8.782, 3.612, 12.433], [6.228, 8.966, 13.022], [5.403, 3.307, 6.697], [3.148, 7.397, 7.901], [1.824, 9.548, 8.225], [3.17, 6.574, 6.496], [3.683, 3.306, 8.675], [4.172, 9.455, 9.292], [1.053, 9.303, 14.796], [8.464, 2.217, 13.222], [7.019, 7.536, 12.836], [3.068, 4.112, 10.028], [5.405, 7.32, 10.077], [0.199, 6.823, 6.246], [8.494, 9.266, 6.818], [4.538, 7.1, 5.768], [6.724, 8.22, 5.247], [2.229, 5.474, 9.69], [2.21, 3.857, 13.666], [7.877, 6.436, 6.881], [0.592, 8.653, 8.812], [2.18, 3.19, 11.018], [10.077, 9.801, 9.296], [9.045, 0.411, 9.762], [1.961, 6.72, 10.766], [4.773, 8.227, 15.709], [7.638, 0.006, 9.057], [6.805, 5.905, 12.612], [5.688, 1.363, 16.149], [3.407, 5.007, 6.748], [8.854, 4.558, 8.676], [1.654, 6.036, 12.191], [5.357, 8.448, 6.185], [8.177, 5.024, 13.079], [4.016, 9.436, 6.527], [5.217, 9.269, 11.791], [8.147, 7.855, 6.036], [7.968, 3.675, 6.417], [6.979, 1.038, 6.709], [7.304, 10.127, 7.53], [10.092, 8.837, 13.998], [5.479, 5.718, 10.137], [7.156, 10.284, 13.17], [4.506, 4.257, 7.664], [0.11, 7.644, 7.648], [5.345, 5.358, 8.577], [5.372, 8.912, 14.405], [3.329, 9.028, 7.976], [9.567, 7.525, 5.268], [6.842, 2.643, 7.045], [8.158, 3.391, 10.979], [9.535, 7.681, 14.944], [3.167, 7.758, 11.14], [8.512, 0.614, 12.885], [4.351, 4.756, 10.84], [9.578, 10.425, 13.933], [6.816, 5.551, 11.013], [1.397, 3.184, 12.464], [7.248, 5.213, 16.505], [10.372, 8.091, 12.63], [9.984, 3.948, 25.538], [1.503, 2.448, 21.665], [10.056, 1.364, 19.219], [9.982, 10.638, 24.013], [4.733, 9.52, 23.725], [6.607, 8.002, 21.072], [4.47, 7.796, 21.525], [4.732, 6.798, 23.526], [4.733, 4.268, 23.716], [6.481, 3.948, 25.535], [2.197, 3.14, 17.76], [8.232, 9.523, 23.72], [2.694, 4.917, 19.657], [6.482, 5.386, 24.006], [9.985, 6.754, 25.478], [9.98, 1.504, 25.49], [4.314, 10.803, 21.226], [1.232, 9.518, 23.721], [9.768, 5.459, 21.935], [0.71, 5.766, 19.465], [1.232, 8.046, 25.11], [1.897, 0.489, 18.172], [4.905, 5.641, 17.342], [8.234, 4.273, 23.724], [8.063, 2.816, 15.758], [9.919, 10.588, 21.939], [10.018, 7.972, 21.014], [6.527, 8.37, 18.999], [4.74, 1.547, 23.529], [8.233, 6.8, 23.523], [2.98, 9.194, 25.54], [8.037, 3.183, 20.417], [2.756, 3.932, 21.438], [1.897, 0.65, 21.039], [6.49, 4.551, 20.045], [1.233, 2.799, 25.114], [8.332, 6.939, 21.422], [4.732, 8.047, 25.112], [6.537, 5.413, 21.794], [2.908, 1.413, 15.581], [9.985, 5.384, 24.006], [2.983, 6.751, 25.482], [1.237, 6.795, 23.524], [9.981, 9.195, 25.537], [2.982, 10.632, 24.012], [1.104, 9.348, 21.403], [6.482, 6.754, 25.481], [6.483, 9.196, 25.538], [8.234, 1.553, 23.529], [3.883, 2.351, 16.876], [1.234, 4.266, 23.72], [1.077, 8.075, 17.205], [2.984, 3.945, 25.537], [2.984, 5.384, 24.007], [8.232, 8.05, 25.108], [4.734, 2.8, 25.111], [2.985, 1.503, 25.481], [8.516, 1.482, 21.476], [1.229, 1.546, 23.532], [4.649, 6.632, 15.565], [4.556, 8.65, 19.687], [6.483, 10.638, 24.014], [-0.108, 7.562, 18.922], [8.492, 8.232, 18.923], [3.575, 6.265, 20.821], [8.233, 2.8, 25.115], [3.243, 6.401, 18.095], [10.078, 2.855, 21.803], [6.487, 1.506, 25.489], [5.447, 8.529, 17.158], [2.883, 8.769, 22.101], [9.79, 4.32, 20.326], [4.343, 4.101, 16.154], [6.138, 6.302, 18.796], [3.207, 8.706, 16.006], [4.378, 1.309, 18.702], [5.527, 2.697, 20.68], [9.53, 6.462, 17.286], [8.948, 4.992, 16.704], [1.002, 1.692, 12.86], [0.881, 1.835, 18.205], [9.863, 4.713, 15.279], [0.18, 1.815, 16.609], [6.582, 10.525, 19.326], [1.798, 6.699, 14.865], [1.445, 8.718, 19.574], [0.008, 6.156, 13.549], [8.339, 5.67, 19.84], [3.073, 8.56, 18.24], [9.428, 3.894, 17.962], [5.442, 5.453, 13.268], [1.1, 0.969, 14.742], [1.047, 3.215, 19.729], [8.169, 0.507, 17.18], [6.818, 2.825, 18.197], [3.477, 5.454, 13.989], [5.363, 1.042, 20.181], [7.211, 1.836, 16.843], [6.765, 0.618, 21.781], [4.546, 4.261, 18.888]]}, "run_times": ["melt and quench of 2 cells with the learned potential PET-MAD, 64 runs (172 atoms): 3,918 to 6,129 s each on 4 vCPUs (AMD EPYC).", "r²SCAN relaxation in VASP, 125 runs (172 atoms): 1,512 to 23,569 s each on 16 vCPUs (AMD EPYC, Intel Xeon).", "HSE06 single point in VASP, 4 runs (172 atoms): 1,584 to 2,868 s each on 16 vCPUs (AMD EPYC).", "r²SCAN relaxation in VASP, with no result as it passed its time limit, 2 runs: 24,004 s each on 16 vCPUs (AMD EPYC)."]}